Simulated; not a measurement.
{"formula": "MoS2", "space_group": "P-3m1", "property": "band gap", "method": {"name": "HSE06, without phonons or spin–orbit coupling", "program": "dft", "known_error": "In our tests HSE06 closed several narrow gaps, of up to 0.3 eV, and an optical one of 0.75 eV. A zero can also be false where the real crystal has a lower symmetry."}, "notes": ["The calculation keeps the crystal's symmetry, so it could miss a gap that needs orbitals or charges to order, or atoms to pair."], "values": {"band_gap_eV": 0.0}, "structure": {"cell": {"a": 3.219, "c": 5.971}, "sites": [["Mo", "1a", 0, 0, 0], ["S", "2d", "1/3", "2/3", 0.259]], "relaxed_in": "r²SCAN+rVV10", "starting_structure": "a calculated one from the Open Quantum Materials Database"}, "ground_state": {"method": "r²SCAN+rVV10", "program": "dft", "energy_above_hull_meV_per_atom": 293, "band_gap_eV": 0.0, "magnetic_order": "none"}, "notes_on_the_results": {"notes": ["The remaining notes are on the crystal's structure and ground state.", "The crystal lies 293 meV per atom above another structure of this formula, a measured one (COD 1531960) in space group P6_3/mmc."]}, "run_times": {"this_property": ["HSE06 single point with band energies (3 atoms, 375 k-points, bands at 6 k-points): 34 s on 16 vCPUs (AMD EPYC).", "HSE06 single point (3 atoms, 375 k-points): 11 s on 16 vCPUs (AMD EPYC).", "Together these used 12 vCPU-minutes."]}}